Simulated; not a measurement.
{"formula": "YCu5Ga2", "space_group": "Immm", "property": "Bader charges", "method": {"name": "r²SCAN, with Bader's analysis of the density", "program": "our DFT code", "known_error": "In our tests on over 100 crystals, our DFT code's and VASP's mean charges of an element differed by 0.01 e in the median, and by about 0.3 e at most, in perchlorates, where our DFT code's match a calculation with all the electrons."}, "notes": ["Sites are numbered by element in the order of the structure's list, and are given only where an element's atoms differ by 0.05 e or more.", "A Bader charge is not an oxidation state: in a salt it's usually smaller, and in an alloy it also counts how the atoms share the space.", "Our own script averages the atoms' charges, and gives any maximum of the density on a bond between two like atoms of a non-metal or metalloid to those atoms.", "Electrons between the atoms, as in an electride, count as an atom's unless the density has a maximum there."], "structure": {"cell": {"a": 3.736, "b": 6.778, "c": 9.559}, "sites": [["Y", "2a", 0, 0, 0], ["Cu", "2d", 0.5, 0, 0.5], ["Cu", "8l", 0, 0.1834, 0.3679], ["Ga", "4j", 0.5, 0, 0.2476]], "relaxed_in": "r²SCAN", "starting_structure": "a calculated one from the Alexandria database"}, "values": {"mean_charges_e": {"Y": 1.73, "Cu": -0.28, "Ga": -0.17}, "charges_of_unlike_sites_e": {"Cu1": -0.17, "Cu2": -0.31}, "mean_basin_volumes_Å3": {"Y": 15.7, "Cu": 14.6, "Ga": 16.2}}, "ground_state": {"method": "r²SCAN", "program": "our DFT code", "energy_above_hull_meV_per_atom": 94, "magnetic_order": "none"}, "run_times": {"this_property": ["Our DFT code, r²SCAN single point with Bader charges (8 atoms, 864 k-points): 71 s on 4 vCPUs (Intel Xeon)."]}}